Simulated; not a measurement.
{"formula": "SrFe12O19", "space_group": "P6_3/mmc", "property": "the phonon spectrum, its stability, and the vibrational entropy and zero-point energy", "method": {"name": "harmonic phonons, starting from the crystal as relaxed in r²SCAN+U (U = 2.5 eV on Fe)", "program": "dft", "settings": {"functional": "r2SCAN+U"}, "run_in": "r²SCAN+U", "as_run": ["The LO–TO splitting is from Born charges and ε∞ found by perturbation theory with PBEsol+U, on the crystal as relaxed in that, with a U of 3.5 eV on Fe."], "by_quantity": ["standard entropy: r²SCAN+U, harmonic, at 298 K", "heat capacity: r²SCAN+U, harmonic, at constant volume, at 298 K", "highest phonon at Γ without LO–TO splitting: r²SCAN+U, harmonic"], "in_general": "Force constants come from frozen waves, after relaxing the crystal again if the functional is another, and the LO–TO splitting from Born charges. Anharmonicity is left out, so a structure that heat keeps stable can have imaginary modes. Soft modes depend strongly on the cell, and therefore on the functional. Nine in ten simple crystals' entropies lie within 6% of measured ones (76 tests; CRC Handbook; Robie and Hemingway, 1995). The DFT code gives the forces and Born charges. Our own scripts find the force constants and frequencies at the calculated wavevectors. phonopy interpolates between them, and the scripts sum over its modes."}, "notes": ["Dispersion: the lowest and highest modes' frequencies in cm⁻¹ along three lines from Γ, in the reciprocal axes of the conventional cell, up to the wave that doubles the primitive cell. A point with * is interpolated. At ζ = 0 the modes have the field of a long wave along that line."], "values": {"has_no_imaginary_phonon_by_r²SCAN+U": true, "lowest_optical_phonon_at_Γ_(negative_if_imaginary)_by_r²SCAN+U_in_cm⁻¹": 49, "highest_phonon_at_Γ_without_the_LO_shift_by_r²SCAN+U_in_cm⁻¹": 730, "lowest_phonon_among_the_waves_that_double_the_cell_(negative_if_imaginary)_by_r²SCAN+U_in_cm⁻¹": 26, "most_imaginary_phonon_(negative_or_0_if_there_is_none)_by_r²SCAN+U_in_cm⁻¹": 0, "top_of_the_phonon_spectrum_by_r²SCAN+U_in_cm⁻¹": 738, "mean_phonon_frequency_by_r²SCAN+U_in_cm⁻¹": 354, "ratio_of_the_lowest_phonon_gap's_upper_edge_to_its_lower_(1_if_there_is_no_gap)_by_r²SCAN+U": 1.02, "zero-point_energy_by_r²SCAN+U_in_meV_per_atom": 65.8, "vibrational_entropy_at_298_K_by_r²SCAN+U_in_J/(K·mol_of_atoms)": 18.7, "harmonic_heat_capacity_at_298_K_by_r²SCAN+U_in_J/(K·mol_of_atoms)": 19.2}, "structure": {"cell": {"a": 5.901, "c": 23.041}, "sites": [["Sr", "2c", "1/3", "2/3", 0.25], ["Fe", "2a", 0, 0, 0], ["Fe", "2b", 0, 0, 0.25], ["Fe", "4f", "1/3", "2/3", 0.5272], ["Fe", "4f", "1/3", "2/3", 0.6909], ["Fe", "12k", 0.1688, 0.3376, 0.1092], ["O", "4e", 0, 0, 0.1521], ["O", "4f", "1/3", "2/3", 0.0553], ["O", "6h", 0.8181, 0.6362, 0.25], ["O", "12k", 0.1569, 0.3138, 0.5526], ["O", "12k", 0.4957, 0.9914, 0.1514]], "relaxed_in": "r²SCAN+U (U = 2.5 eV on Fe)", "starting_structure": "a measured one from the Crystallography Open Database"}, "notes_on_the_results": {"notes": ["Harmonic phonons with r²SCAN+U, by frozen waves at 4 distinct wavevectors, interpolated by phonopy from a superlattice that is at least 11 Å across. The LO–TO splitting is from Born charges and ε∞ found by perturbation theory with PBEsol+U, on the crystal as relaxed in that, with a U of 3.5 eV on Fe.", "Stability: no mode is imaginary at the wavevectors that were calculated, and the interpolation finds none between them, though it can miss a weak instability to a uniform strain.", "At Γ the optical modes are at 49 (×2), 51 (×2), 59, 64 (×2), 65, 73 (×2), 86 (×2), 87 (×2), 97, 104, 111, 119 (×2), 129, 129, 135 (×2), 142, 144, 144, 151 (×2), 161 (×2), 163 (×2), 167 (×2), 169 (×2), 174 (×2), 186, 186 (×2), 187 (×2), 198, 206, 208 (×2), 210 (×2), 211 (×2), 212 (×2), 213, 214, 219, 235 (×2), 236 (×2), 237 (×2), 258, 264 (×2), 271 (×2), 276, 276, 283 (×2), 285 (×2), 285 (×2), 285 (×2), 295, 299 (×2), 302, 313 (×2), 316, 316, 318 (×2), 318, 323, 325 (×2), 334, 335, 344, 345 (×2), 353, 354 (×2), 358, 360 (×2), 361 (×2), 363 (×2), 382 (×2), 387 (×2), 392 (×2), 399 (×2), 403, 409, 412, 426, 427 (×2), 428 (×2), 428 (×2), 429 (×2), 450 (×2), 450 (×2), 452, 452 (×3), 452 (×2), 453, 453, 457, 468, 470, 477, 490, 497, 507, 507, 515, 535 (×2), 535 (×2), 535 (×2), 536 (×2), 549 (×2), 550 (×2), 551 (×2), 552 (×2), 586 (×2), 587 (×2), 602, 609 (×2), 610 (×2), 611 (×2), 613 (×2), 613, 614, 663, 669, 670, 685, 687, 693, 693, 694, 696, 730 and 730 cm⁻¹. That is without the field of a longitudinal wave, which raises no mode above the highest. The whole spectrum's top is 738 cm⁻¹.", "On the zone's boundary, where a wave doubles the cell, the lowest mode at each point is 26 cm⁻¹ at A, 51 cm⁻¹ at M and 52 cm⁻¹ at L. The softest has 62% of its kinetic energy on Fe, 28% on O and 10% on Sr, and moves the atoms mostly perpendicular to c.", "Branches, with each element's share of their kinetic energy: 150 from 0 to 516 cm⁻¹ (51% O, 45% Fe); 40 from 528 to 697 cm⁻¹ (90% O); 2 from 730 to 738 cm⁻¹ (92% O). The widest gap between them spans 33 cm⁻¹. The lowest gap runs from 516 to 528 cm⁻¹, and the frequency of its upper edge is 1.02 times that of its lower edge.", "The mean frequency is 354 cm⁻¹. By element it is 87 for Sr, 253 for Fe and 432 for O. At 298 K the root-mean-square displacement along one axis, averaged over all directions, is 0.124 Å for Sr, 0.073 Å for Fe and 0.078 Å for O.", "The zero-point energy is 65.8 meV per atom, and the vibrational free energy, with it, is 41 meV per atom at 298 K, −43 at 600 K and −211 at 1000 K. At 298 K the entropy is 18.7 and the heat capacity at constant volume 19.2 J/(K·mol of atoms), which is 77% of 3R. These leave out anharmonicity, thermal expansion and the spins' part.", "Along (ζ, 0, 0), ζ = 0: 0 (×3), 49 (×2), 51 (×2), 59, 64, 65, 71, 73 (×2), 86 (×2), 87 (×2), 97, 104, 111, 119 (×2), 129, …, 693, 694, 696, 730, 730; ζ = 1/4*: 46, 49, 53, 56, 63, 73, 77, 79, 79, 85, 87, 88, 103, 104, 117, …, 684, 694, 694, 734, 734; ζ = 1/2: 51, 52, 53, 54, 87, 88, 89, 89, 102, 111, 112, 112, 118, 126, 126, …, 689, 692, 697, 737, 738.", "Along (ζ, ζ, 0), ζ = 0: as above; ζ = 1/3*: 53, 53, 72, 74 (×2), 75, 89 (×2), 119, 125 (×2), 128 (×2), 129, 136 (×2), 140, 144 (×2), 146, 150, …, 676, 679, 690, 692, 736 (×2); ζ = 1/2: 51, 52, 53, 54, 87, 88, 89, 89, 102, 111, 112, 112, 118, 126, 126, …, 689, 692, 697, 737, 738.", "Along (0, 0, ζ), ζ = 0: 0 (×3), 49 (×2), 51 (×2), 64 (×2), 65, 66, 73 (×2), 86 (×2), 87 (×2), 97, 104, 119 (×2), 127, 129, 129, …, 694, 695, 696, 730, 730; ζ = 1/4*: 13 (×2), 27, 39 (×2), 58 (×2), 64 (×2), 65, 66, 74 (×2), 77, 85 (×2), 86 (×2), 118, 122 (×2), 127, 129 (×2), …, 694, 695, 697, 730, 730; ζ = 1/2: 26 (×4), 52 (×2), 62 (×4), 66 (×2), 79 (×4), 86 (×2), 125 (×2), 127 (×4), 129 (×2), 144 (×2), 158 (×4), 161 (×2), 163 (×4), 172 (×4), 187 (×4), …, 670 (×2), 686 (×2), 694 (×2), 696 (×2), 730 (×2)."]}, "run_times": {"this_calculation": ["r²SCAN+U single point, 29 runs (64 atoms, 72 k-points, spin-polarised): 58 s to 11 min each on 16 vCPUs, summing to 2.6 h.", "r²SCAN+U single point, 72 runs (128 atoms, 36 k-points, spin-polarised): 4.5 to 35 min each on 32 vCPUs, summing to 10 h.", "PBEsol+U single point (64 atoms, 16 k-points, spin-polarised): 29 s on 4 vCPUs (AMD EPYC).", "PBEsol+U single point (64 atoms, 98 k-points, spin-polarised): 80 s on 16 vCPUs (AMD EPYC).", "PBEsol+U relaxation (64 atoms, 16 k-points, spin-polarised, 5 steps): 26 s on 16 vCPUs (AMD EPYC).", "PBEsol+U single point with band energies, 3 runs (64 atoms, 98 k-points, spin-polarised): from 39 s (bands at 3 k-points) to 72 s (bands at 28 k-points) on 16 vCPUs (AMD EPYC), summing to 2.8 min.", "PBEsol+U DFPT permittivity and Born charges with their ground state (64 atoms, 54 k-points, 80-point k-mesh for the field's response in a reduced basis, spin-polarised): 17 min on 32 vCPUs (AMD EPYC).", "phonopy, phonon spectrum and thermal properties from given force constants (64 atoms): 29 s on 4 vCPUs (Intel Xeon).", "phonopy, phonon dispersion from given force constants (64 atoms): 5 s on 4 vCPUs (Intel Xeon).", "Together these used 383 vCPU-hours."]}}